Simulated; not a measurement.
{"step": "CH2C(O)CCHCHC* → CHC(O)CCHCHC* + H*", "face": "Rh(211)", "about": "Part of a network of reactions for the thermal atomic layer deposition of Rh on itself. The slab was cut from the crystal at rev-vdW-DF2's lattice (a = 3.811 Å), and is 8.4 Å thick, with its lowest 50% of atoms held. It has (111) terraces three atoms wide, between (100) steps. In rev-vdW-DF2's tests of this slab with Cl, CO and an adatom, a finer k-mesh than the energies' moved an energy of adsorption by up to 0.02 eV (1.3%), a wider cell (where the site was the same) by 0.006 eV (0.4%), and more held layers by 0.03 eV (1.7%), where the percentages are of those energies' mean size. The clean slab has no moment in rev-vdW-DF2, but r²SCAN+rVV10 has a magnetic state that is 2 meV an atom lower, which isn't used.", "method": "Plane-wave PAW DFT in our DFT code. rev-vdW-DF2 made the structures and vibrations, from starts that learned potentials proposed, and r²SCAN+rVV10, optB88-vdW and RPBE are single points on those structures. optB88-vdW is close kin to rev-vdW-DF2, so their agreement shows little, and RPBE has no dispersion, so it binds large fragments too weakly. A star marks what is adsorbed. Each fragment is alone in its cell on a clean face, where a film that grows is crowded and rough. Energies are electronic, with no zero-point energy unless they say so. The slab is Rh72, with its lowest 36 atoms held, in a cell of 1.07 nm² by 25 Å, with a dipole correction. Its k-mesh is 2×2 shifted for structures and 3×3 for energies, which are extrapolated from a Gaussian smearing of 0.2 eV. Each energy had a search for lower electronic states. rev-vdW-DF2's also tested for a magnet, and the other methods have spin only where it found one. Wavenumbers are with the slab held still, so by the reduced mass the stretch of a bond to one of its atoms is too low, by up to about half where that atom is much the lighter. Reactants and products are each at their lowest found, and apart, from runs that aren't among those timed here. Atoms count as bonded within 1.22 times the sum of their covalent radii plus 0.1 Å, and hollows of different stacking aren't told apart.", "search": "The learned potential PET-MAD began 18 scans and 40 guesses with the bonds half made, and refined the lowest, which it also tried at 24 other places. Another learned potential climbed from 32 copies of the lowest tops. DFT tried 4 of the lowest paths, and a lower one may exist. Moves between sites and conformers are taken to be faster than the step. One calculator jumped between all these structures, which is the likely cause of any warning on its trajectory's energy.", "known_errors": ["Against 15 barriers of small molecules on Ru, Rh, Ir and NiAl, derived from measurements (three are those of functionals that match molecular beams, one of them RPBE), the mean absolute error was 0.41 eV (46% of the mean size) in rev-vdW-DF2, 0.50 (55%) in r²SCAN+rVV10, 0.35 (39%) in optB88-vdW and 0.16 (18%) in RPBE. On average rev-vdW-DF2 put the 7 from the gas 0.56 eV (77%) too low, the 5 splittings on the surface 0.29 eV (31%) too low and the 3 recombinations 0.28 eV (22%) too high. In rev-vdW-DF2, 29 differences between them of over 0.2 eV (0.87 on average) were 58% off, and 86% had the right sign. So rev-vdW-DF2 missed our pass mark (0.2 eV and 25%, with differences under 50% off and 85% right in sign). RPBE met it. Trends between faces are barely tested. No measured case had a halogen, a precursor or a large ligand, or was on Mo or a silicide.", "A random 162 steps were searched again on PET-MAD alone, about three times as hard and from another seed. In rev-vdW-DF2 its top was over 0.1 eV lower (about 14% of a typical barrier) in 24, and that much higher in 11. Only 10 of the lower ones were converged saddles that lead to the products, and those were at most 0.5 eV lower.", "As a test of the program alone, VASP made r²SCAN+rVV10 single points on the same structures for 1099 steps of smaller fragments without spin. Its barriers differed from our DFT code's by a mean 0.004 eV (0.6% of their mean size), and by at most 0.03."], "outcome": "The top is a saddle that was converged on DFT's forces, with a negative curvature along its mode. DFT relaxations from its two sides gave the structures before and after it. Those could stop at 0.05 eV/Å, so either may be a shelf and no true minimum.", "top_above_the_reactants_eV": {"rev-vdW-DF2": 0.79, "r²SCAN+rVV10": 0.74, "optB88-vdW": 0.95, "RPBE": 0.95, "range": "0.21 eV, 24% of their mean size (0.21 eV without RPBE)"}, "reaction_energy_eV": {"rev-vdW-DF2": 0.01, "r²SCAN+rVV10": -0.12, "optB88-vdW": 0.13, "RPBE": 0.18, "range": "0.30 eV, 273% of their mean size (0.25 eV without RPBE)", "signs": "differ"}, "rates": {"about": "By transition-state theory, at kT/h over the highest in free energy of the top and the two sides, with no tunnelling, diffusion or count of equivalent paths. Where two fragments meet, a constant is per site, and is to be multiplied by both coverages. The adsorbate's atoms vibrate harmonically on a rigid slab, with imaginary modes and those under 50 cm⁻¹ raised to that, which understates the entropy of what is loosely bound.", "°C": [200, 300, 400], "forward": {"rev-vdW-DF2_zero_point_change_to_the_top_eV": -0.16, "rev-vdW-DF2_prefactor_over_the_top_at_300_°C_per_s": "7.6e+12", "log10_rate_constant_per_s": {"rev-vdW-DF2": [6.0, 7.3, 8.2], "r²SCAN+rVV10": [6.6, 7.7, 8.6], "optB88-vdW": [4.4, 6.0, 7.0], "RPBE": [4.4, 5.9, 7.0], "range": [2.2, 1.8, 1.6], "range_without_RPBE": [2.2, 1.7, 1.6]}}, "backward": {"rev-vdW-DF2_zero_point_change_to_the_top_eV": -0.01, "rev-vdW-DF2_prefactor_over_the_top_at_300_°C_per_s": "8.5e+12", "log10_rate_constant_per_s": {"rev-vdW-DF2": [4.6, 6.1, 7.1], "r²SCAN+rVV10": [3.8, 5.4, 6.6], "optB88-vdW": [4.3, 5.8, 6.9], "RPBE": [4.8, 6.2, 7.2], "range": [1.0, 0.8, 0.6], "range_without_RPBE": [0.8, 0.7, 0.5]}}}, "in_rev-vdW-DF2": {"apart": {"CH2C(O)CCHCHC*": "C to 3 Rh; C to 1 Rh (×3); C to 2 Rh; O to 1 Rh", "CHC(O)CCHCHC*": "C to 3 Rh; C to 1 Rh (×2); C to 2 Rh (×2); O to 1 Rh", "H*": "H to 2 Rh"}, "along_the_path": {"before": {"eV_against_the_top_on_the_structures_mesh": -0.22, "parting_C8–H10_Å": 1.16, "bonded": "C to 3 Rh; C to 1 Rh (×2); C to 2 Rh (×2); H to 1 Rh; O to 1 Rh"}, "top": {"eV_against_the_top_on_the_structures_mesh": 0.0, "parting_C8–H10_Å": 1.57, "bonded": "C to 3 Rh; C to 1 Rh (×2); C to 2 Rh (×2); H to 1 Rh; O to 1 Rh"}, "after": {"eV_against_the_top_on_the_structures_mesh": -0.51, "parting_C8–H10_Å": 2.83, "bonded": "C to 3 Rh; C to 1 Rh (×2); C to 2 Rh (×2); H to 3 Rh; O to 1 Rh"}}, "at_the_top": {"bonds_to_the_slab_Å": {"C1–Rh(s)": [1.98, 1.99, 2.04], "C2–Rh(s)": [2.26], "C4–Rh(s)": [2.46], "C6–Rh(s)": [2.02, 2.06], "C8–Rh(s)": [2.05, 2.15], "H10–Rh(s)": [1.62], "O11–Rh(s)": [2.11]}, "own_bonds_Å": {"C1–C2": 1.46, "C2–C4": 1.45, "C4–C6": 1.44, "C6–C7": 1.49, "C7–C8": 1.45, "C7–O11": 1.3}, "bader_charge_e": -0.99, "bader_charges_e": {"C1": -0.33, "C2": -0.07, "C4": -0.06, "C6": -0.21, "C7": 0.73, "C8": -0.23, "O11": -1.04}, "work_function_eV": {"clean": 5.15, "with_it": 4.83}, "d_band_centre_of_the_bonded_atoms_when_clean_eV": -1.78, "largest_move_of_a_slab_atom_Å": 0.2, "wavenumbers_cm-1": "766i 114 242 245 277 288 331 357 374 422 436 492 513 568 602 642 677 759 834 883 894 973 1077 1116 1151 1214 1272 1295 1349 1861 2943 3003 3027", "structure_Å": "C1 0.00 0.00 0.23; C2 -0.86 -0.70 1.18; H3 -0.36 -1.23 2.00; C4 -2.21 -0.25 1.45; H5 -2.60 -0.44 2.46; C6 -2.95 0.68 0.63; C7 -3.96 1.66 1.10; C8 -3.79 3.04 0.69; H9 -4.35 3.75 1.33; H10 -2.32 3.42 1.08; O11 -5.00 1.30 1.79; Rh(s) -0.53 -0.80 -1.51; Rh(s) -0.16 1.80 -0.62; Rh(s) 1.88 0.02 -0.57; Rh(s) -1.85 -2.40 0.08; Rh(s) -4.09 -0.91 0.00; Rh(s) -2.59 0.95 -1.33; Rh(s) -4.69 2.64 -1.23; Rh(s) -2.23 3.55 -0.54; Rh(s) -6.18 0.84 0.11"}}, "run_times": ["a search for a fragment's poses with the learned potential PET-MAD (83 atoms): 696 s on 16 vCPUs (AMD EPYC).", "a search for a step's saddles with the learned potential PET-MAD (83 atoms): 1,018 s on 16 vCPUs (Intel Xeon).", "rev-vdW-DF2 search for a saddle and its ends in our DFT code, with the learned potential PET-MAD choosing the steps, 2 runs (83 atoms): 519 to 2,266 s each on 16 vCPUs (AMD EPYC, Intel Xeon).", "rev-vdW-DF2 relaxation of a slab in our DFT code (72 atoms): 34 s on 16 vCPUs (AMD EPYC).", "rev-vdW-DF2 single point on a slab in our DFT code, with a search for lower electronic states, 3 runs (72 to 83 atoms): 25 to 399 s each on 16 vCPUs (AMD EPYC).", "r²SCAN+rVV10 single point on a slab in our DFT code, with a search for lower electronic states, 2 runs (72 to 83 atoms): 122 to 173 s each on 16 vCPUs (AMD EPYC).", "optB88-vdW single point on a slab in our DFT code, with a search for lower electronic states, 2 runs (72 to 83 atoms): 38 to 193 s each on 16 vCPUs (AMD EPYC, Intel Xeon).", "RPBE single point on a slab in our DFT code, with a search for lower electronic states, 2 runs (72 to 83 atoms): 29 to 171 s each on 16 vCPUs (AMD EPYC, Intel Xeon).", "searches for saddles and their ends with a learned potential, and not DFT (83 atoms): 40 s on one shared H100.", "rev-vdW-DF2 force constants of an adsorbate by finite differences in our DFT code, 2 runs (83 atoms): 470 to 548 s each on 16 vCPUs (AMD EPYC)."]}